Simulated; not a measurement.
{"formula": "NiTiF6", "space_group": "Fm-3m", "property": "electric field gradients and quadrupole couplings", "method": {"name": "r²SCAN+U (U = 2.4 eV on Ni and 1.4 eV on Ti)", "program": "dft", "known_error": "In our tests on 74 crystals, none a known magnet or with a U, 83 quadrupole couplings lay typically 10% from the measured ones, but small ones can be far off, and in four salts with nearly degenerate d orbitals Fe's Mössbauer splittings were mostly 1.6 to 3 times too large."}, "notes": ["The gradients are for atoms at rest. Vzz is the tensor's principal value of largest size. A coupling is the size of eQVzz/h, for the isotope's tabulated quadrupole moment Q (Stone, IAEA, INDC(NDS)-0833, 2021).", "The gradients are those of the magnetic state, whose order, uneven filling of the orbitals or slight distortion can give a site a gradient or an asymmetry that the structure's symmetry forbids. Where it makes a site's atoms differ, the largest is given. An NQR line leaves out the hyperfine field of that order, which would split it.", "The remaining notes are on the crystal's structure and ground state.", "In our tests on five chlorides and bromides, the gap in r²SCAN with a U was up to 1.5 eV too narrow. We have tested no fluoride, whose gap may be several eV too narrow.", "r²SCAN+U can choose the wrong magnetic order, or give one to a crystal that really has none."], "caution": "The crystal's structure or ground state is in some doubt; see the notes after the results.", "values": {"sites": {"Ni": {"Vzz_1e21_V_per_m2": 0.0}, "Ti": {"Vzz_1e21_V_per_m2": -0.009, "asymmetry": 0.0, "isotope": "49Ti", "quadrupole_coupling_size_MHz": 0.052, "highest_NQR_line_MHz": 0.011}, "F": {"Vzz_1e21_V_per_m2": 10.5, "asymmetry": 0.0, "Vzz_axis": "along ⟨100⟩ (along its bonds to Ni and Ti)"}}}, "structure": {"cell": {"a": 7.72}, "sites": [["Ni", "4a", 0, 0, 0], ["Ti", "4b", 0.5, 0.5, 0.5], ["F", "24e", 0.2578, 0, 0]], "relaxed_in": "r²SCAN+U (U = 2.4 eV on Ni and 1.4 eV on Ti)", "starting_structure": "a calculated one from the Alexandria database"}, "ground_state": {"method": "r²SCAN+U", "program": "dft", "energy_above_hull_meV_per_atom": 11, "magnetic_order": "antiferromagnetic"}, "notes_on_the_results": {"notes": ["Among the atoms of F, Vzz lies along 3 different directions.", "By Löwdin's projections, F's p orbital along the axis of Vzz holds 1.79 electrons, and the two across it 1.91 each on average. These counts move charge from anions to cations, so they compare only between sites with like neighbours, and to about 0.03 electron. In our tests an imbalance of under 0.2 electron followed the gradient poorly.", "The remaining notes are on the crystal's structure and ground state.", "The crystal lies 11 meV per atom above another structure of this formula, one from our own calculations in space group R-3."]}, "run_times": {"this_property": ["r²SCAN+U single point with electric field gradients (16 atoms, 256 k-points, spin-polarised): 14 s on 16 vCPUs (AMD EPYC).", "r²SCAN+U single point (16 atoms, 256 k-points, spin-polarised): 13 s on 16 vCPUs (AMD EPYC).", "Together these used 7.2 vCPU-minutes."]}}